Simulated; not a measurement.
{"material": "amorphous Zr₆₅Ti₃₅ oxide", "nominal_atomic_percent": {"O": 66.67, "Ti": 11.67, "Zr": 21.67}, "how_its_cells_were_made": "The learned potential PET-MAD-S 1.6 cooled 6 melts of about 102 atoms (starting temperature 3500 to 4100 K) at 78 to 90 K/ps, with its pressure corrected to DFT's, to 45% of their starting temperature, and then to 300 K in a few ps. VASP, in r²SCAN+rVV10 without spin, then relaxed each glass's atoms and volume at 0 K. Springs kept the hot anions from pairing. So fast a quench leaves more disorder than a real glass has, and the composition may really crystallise or unmix.", "cell": "Number 6 of 6. One cell's values scatter about the glass's.", "atoms_in_the_cell": {"O": 68, "Ti": 12, "Zr": 22}, "structure": {"method": "A learned potential's quench, last relaxed in r²SCAN+rVV10 by our DFT code.", "cubic_cell_side_angstrom": 10.606, "positions_angstrom": {"O": [[3.85, 1.2, 10.41], [3.94, 9.23, 0.86], [6.21, 1.41, 6.76], [9.59, 7.87, 7.98], [0.45, 2.41, 6.42], [5.05, 8.21, 7.14], [4.66, 3.0, 7.74], [4.59, 10.49, 5.74], [9.51, 10.08, 6.23], [4.48, 2.74, 4.36], [1.74, 7.14, 5.23], [9.85, 1.3, 4.59], [9.01, 4.82, 3.82], [1.52, 10.02, 10.22], [0.13, 9.09, 1.85], [6.15, 6.61, 2.45], [7.28, 9.72, 4.93], [4.33, 6.22, 5.76], [1.93, 0.3, 2.31], [8.69, 1.81, 7.7], [6.54, 9.21, 1.33], [0.49, 4.85, 5.63], [7.4, 9.85, 7.5], [2.07, 2.52, 0.93], [10.6, 5.29, 8.58], [3.81, 5.99, 3.34], [8.23, 4.13, 8.95], [2.62, 1.08, 7.5], [2.5, 8.38, 2.93], [9.0, 1.98, 0.42], [8.61, 3.24, 5.76], [8.53, 10.27, 2.5], [10.48, 2.44, 2.46], [4.26, 5.7, 0.54], [1.82, 3.64, 3.68], [2.62, 3.42, 9.12], [6.39, 4.66, 4.14], [5.79, 3.34, 10.11], [4.61, 5.62, 8.41], [8.97, 5.56, 6.81], [2.26, 5.86, 7.24], [6.2, 1.11, 1.39], [6.96, 1.61, 3.98], [10.2, 7.51, 10.4], [1.64, 4.84, 0.42], [7.77, 6.79, 0.34], [0.24, 0.08, 8.27], [2.18, 7.47, 0.65], [0.91, 6.16, 2.73], [1.47, 8.04, 8.16], [9.0, 7.38, 2.65], [9.18, 9.89, 10.08], [9.8, 7.55, 5.33], [7.23, 7.03, 8.12], [0.7, 9.81, 4.3], [4.42, 0.39, 3.07], [9.66, 5.04, 0.83], [6.95, 6.83, 5.44], [5.11, 10.09, 9.02], [7.23, 3.69, 1.85], [7.19, 1.3, 9.52], [0.14, 2.4, 9.35], [2.41, 1.15, 4.78], [4.5, 3.15, 1.99], [2.36, 9.43, 6.15], [4.98, 8.46, 3.83], [6.54, 4.59, 6.81], [2.96, 3.7, 6.12]], "Ti": [[5.63, 10.01, 7.31], [7.88, 4.93, 5.42], [9.1, 1.01, 9.39], [2.0, 9.31, 1.25], [7.09, 2.38, 0.52], [3.33, 4.39, 7.77], [5.98, 3.07, 3.33], [5.82, 6.29, 7.25], [5.06, 10.53, 0.17], [5.44, 6.7, 4.2], [0.18, 8.95, 9.1], [0.76, 6.3, 0.91]], "Zr": [[7.97, 5.64, 2.11], [3.14, 9.85, 4.21], [3.78, 3.83, 0.23], [10.42, 3.34, 4.39], [8.23, 8.35, 6.37], [0.32, 7.83, 3.68], [9.88, 3.6, 7.55], [2.02, 1.29, 9.32], [4.08, 1.84, 6.15], [2.96, 2.08, 2.88], [2.52, 5.22, 4.82], [6.4, 10.26, 3.13], [0.17, 3.32, 0.64], [3.07, 7.75, 6.87], [6.62, 2.94, 8.21], [8.55, 8.65, 1.08], [8.77, 6.16, 9.25], [4.13, 7.23, 1.7], [10.36, 0.38, 2.85], [0.79, 0.37, 6.16], [8.07, 0.89, 5.8], [0.28, 6.53, 6.86]]}}, "density": {"method": "The volume that VASP's r²SCAN+rVV10 gave after the learned potential's quench.", "known_error": "It was 4% from the measured density (root mean square) in 45 oxide glasses and dense films.", "g_per_cm3": 5.11}, "thermal_conductivity": {"method": "Calculated by the harmonic theory of Allen and Feldman, in r²SCAN+rVV10 without spin, by our plane-wave PAW DFT code. That relaxed the cell's atoms again at its volume, to 0.003 eV/Å, and found its force constants by perturbation theory, at 500 eV and Γ. They were interpolated to 4×4×4 wavevectors, with the long-ranged forces of the Born charges. A mode's diffusivity sums its couplings to the others by the heat flux, and we gave that sum's delta function a Gaussian's standard deviation of 1.2 meV, which is four spacings of the lower half of the modes. The modes have Bose–Einstein statistics, and the structure is frozen at every temperature. Anharmonicity, the long free paths of sound waves, any electrons' heat and a film's interfaces are left out.", "known_error": "It usually reads low, and it failed its check on films. For about 55 bulk oxide glasses at room temperature, it gave a median 0.8 of the measured value, and 0.65 to 1.1 for eight in ten. About a quarter of those were measured as diffusivities, which we multiplied by our own heat capacities. For 19 oxide and nitride films the median was 0.8 too, but that range was 0.5 to 1.6, and it predicted the changes between one laboratory's films no better than assuming none. In–Zn and In–Ga–Zn oxides read 0.45 to 0.75, and no oxide of Hf or Zr could be checked. Other temperatures are nearly unchecked, and the cold values can be much lower still, as Si₃N₄'s was at 100 K.", "at_300_k_w_per_m_k": 1.16, "along_x_y_and_z_at_300_k_w_per_m_k": [1.13, 1.23, 1.13], "by_temperature_w_per_m_k": {"100 K": 0.529, "150 K": 0.774, "200 K": 0.95, "250 K": 1.07, "300 K": 1.16, "400 K": 1.27, "500 K": 1.33, "600 K": 1.37}}, "dielectric_response": {"method": "Perturbation theory in r²SCAN+rVV10 by our DFT code, on a shifted 2×2×2 mesh, with the ions' part from the harmonic modes at Γ. One soft mode can dominate that part in a cell.", "known_error": "These weren't themselves checked against measurements. In 356 oxide cells both constants were a median 2% above those of a method in VASP, whose static constant erred by about 25% against measured oxides. That one was 1.6 to 1.8 times too high for five of nine films with much La or Zr, and only 0.4 to 0.6 of the four highest measured constants, those of Nb₂O₅, SrTa₂O₆, LaLuO₃ and a bismuth borate.", "electronic_dielectric_constant": 5.16, "static_dielectric_constant": 25.9, "mean_born_charges_e": {"O": -2.63, "Ti": 5.1, "Zr": 5.34}}, "run_times": ["r²SCAN+rVV10 relaxation, perturbation theory with a field and Allen–Feldman sums in our DFT code (102 atoms): 625 s on 16 vCPUs (AMD EPYC)."]}